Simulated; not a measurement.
{"case": "Sb in place of Ge or Si at the interface of Si₀.₅Ge₀.₅ on Si(001)", "method": "The results below are calculated by density functional theory, and not measured. Each follows the name of its functional. The learned potential PET-MAD relaxed 182 starting structures. From its lowest and displacements of the best, r²SCAN in our DFT code (PAW, 500 eV, Gaussian smearing of 0.1 eV) relaxed 23 to 0.02 eV/Å on a shifted 3×3 k-mesh, and gave the listed sites' values on 7×7. The cell keeps the clean superlattice's size. HSE06, also in our DFT code, ran on the whole cell at r²SCAN's structures. Its value is its difference from r²SCAN on 3×3, added to r²SCAN's. Taking that on 2×2 instead moves the energies and shifts that are given by up to 0.01 eV. Band edges are the bulk crystal's in the same functional, placed in the cell by the potential at its atoms. For the lower density, only each region's lowest site, and any undistorted rival of a distorted one, were relaxed again by r²SCAN in a wider cell, with spin where they had it and values on 4×4. The meshes leave a change of under about 0.03 eV between the densities unresolved. A site has spin only where a moment is given. Nothing has spin–orbit coupling.", "check_against_measurements": "Eight partition energies, of B, P and As between Si or Ge and SiGe and of Be and Zn at junctions on GaAs and InP, were compared with values worked out from measured concentrations, after scaling to the measured alloy where that differed. r²SCAN had the preferred side right in all eight and missed them by 0.05 eV (root mean square), and HSE06 by 0.07 eV, against 0.12 eV for guessing no preference. Arsenic was tested only against Ge, and the values on Si are means over two ordered alloys, of which that with 25% Ge gave P no preference. No measurement tested the segregation energies to the interface itself, the shifts, the offsets, any interstitial, any other dopant or host, or any other sort of junction.", "numerical_checks": "In 13 cases at such junctions, r²SCAN single points in VASP came within 0.02 eV of our DFT code's for one segregation energy each and any shift, and a finer k-mesh moved those by up to 0.02 eV. A longer search found no lower site for that energy. In eight more, with Li, Na, Cu, Br, Tl, Pb, Sc and Cd, r²SCAN in VASP came within 0.03 eV.", "limits": "This is one ordered interface at 0 K, with one dopant atom in each cell. It has no steps, dislocations, vacancies, clusters or second phases, which can dominate a real sample, and nothing tests whether so much of the dopant would dissolve.", "interface": "Calculated figures here are r²SCAN's, unless another method is named. The cell is a coherent (001) superlattice of 27 Å of Si and 28 Å of Si₀.₅Ge₀.₅, in the diamond structure, at r²SCAN's lattice constant of Si (a = 5.444 Å). The Si₀.₅Ge₀.₅ is compressed by 1.9% in the plane. The Si₀.₅Ge₀.₅ is an ordered stand-in for the random alloy, in which every atom has two Ge and two Si neighbours. The atoms and the period were relaxed in r²SCAN from the ideal lattice's sites. No intermixed or stepped interface was tried, and there are no dislocations.", "definitions": "The segregation energy is that of the cell with Sb on the lowest site found at the interface, less that with it on the lowest found in one side's interior, both in place of Ge or Si. It is negative where the dopant prefers the interface, which reaches from about 3.6 Å under the boundary to 2.8 Å over it. The boundary is the height at which Si, below, meets Si₀.₅Ge₀.₅. The energies in sites count from that lowest site at the interface. Every cell is neutral and has one dopant, so in an interior too the dopants form a sheet. Its carriers can pass to the other side, 1 to 2 nm away, so that reference isn't a bulk crystal's at a set Fermi level. The shift is the rise that the dopant gives to the bands of Si₀.₅Ge₀.₅ against those of Si, from the electrostatic potential at each side's deep atoms, followed along its slope to the boundary. Only one of the cell's two interfaces is doped. An offset is the edge of Si₀.₅Ge₀.₅ less that of Si. Sb was also tried as an interstitial, with DFT only where the potential put that near the lowest. Sites that replace different atoms are compared at the chemical potentials that the crystals Si and SiGe set.", "warnings": ["The alloy is one ordered arrangement. In r²SCAN two such alloys on Si departed from a steady trend with Ge by about 0.1 eV in the conduction offset and 0.06 eV in donors' energies, so smaller values needn't have a random alloy's sign."], "dopant_density_in_1e14_per_cm2": 1.69, "segregation_energy_eV": {"from the interior of Si": {"r2SCAN": 0.01, "HSE06": 0.0}, "from the interior of Si₀.₅Ge₀.₅": {"r2SCAN": -0.06, "HSE06": -0.05}}, "band_offset_shift_eV": {"r2SCAN": null, "HSE06": null}, "lowest_site_at_the_interface": {"relaxed_in": "r2SCAN", "place": "the third atomic layer of Si", "sort": "in place of Si", "height_over_the_boundary_A": -3.4, "neighbours": "4 Si at 2.57 Å", "replaces_atom": 71}, "partition_energy_eV": {"inside Si₀.₅Ge₀.₅ less inside Si": {"r2SCAN": 0.06, "HSE06": 0.05}}, "band_offsets_eV": {"r2SCAN": {"clean": {"valence": 0.33, "conduction": 0.1}}, "HSE06": {"clean": {"valence": 0.38, "conduction": 0.08}}}, "at_a_lower_density_in_r2SCAN": {"dopant_density_in_1e14_per_cm2": 0.84, "segregation_energy_eV": {"from the interior of Si": 0.01, "from the interior of Si₀.₅Ge₀.₅": -0.05}, "band_offset_shift_eV": null, "neighbours_at_the_interface": "4 Si at 2.57 Å"}, "sites": [{"relaxed_in": "r2SCAN", "place": "the interior of Si", "sort": "in place of Si", "height_over_the_boundary_A": -14.3, "neighbours": "4 Si at 2.56 Å", "replaces_atom": 37, "counts_as_the_interface": false, "energy_eV": {"r2SCAN": -0.01, "HSE06": 0.0}}, {"relaxed_in": "r2SCAN", "place": "the sixth atomic layer of Si", "sort": "in place of Si", "height_over_the_boundary_A": -7.5, "neighbours": "4 Si at 2.56 Å", "replaces_atom": 57, "counts_as_the_interface": false, "energy_eV": {"r2SCAN": 0.0}}, {"relaxed_in": "r2SCAN", "place": "the third atomic layer of Si", "sort": "in place of Si", "height_over_the_boundary_A": -3.4, "neighbours": "4 Si at 2.57 Å", "replaces_atom": 71, "counts_as_the_interface": true, "energy_eV": {"r2SCAN": 0.0, "HSE06": 0.0}, "band_offset_shift_eV": {"r2SCAN": null, "HSE06": null}}, {"relaxed_in": "r2SCAN", "place": "the second atomic layer of Si", "sort": "in place of Si", "height_over_the_boundary_A": -2.0, "neighbours": "4 Si at 2.56 to 2.57 Å", "replaces_atom": 75, "counts_as_the_interface": true, "energy_eV": {"r2SCAN": 0.02}, "band_offset_shift_eV": {"r2SCAN": null}}, {"relaxed_in": "r2SCAN", "place": "the first atomic layer of Si", "sort": "in place of Si", "height_over_the_boundary_A": -0.7, "neighbours": "3 Si at 2.56 Å and 1 Ge at 2.61 Å", "replaces_atom": 77, "counts_as_the_interface": true, "energy_eV": {"r2SCAN": 0.01, "HSE06": 0.01}, "band_offset_shift_eV": {"r2SCAN": null, "HSE06": null}}, {"relaxed_in": "r2SCAN", "place": "the second atomic layer of Si₀.₅Ge₀.₅", "sort": "in place of Ge", "height_over_the_boundary_A": 2.1, "neighbours": "2 Si at 2.55 to 2.56 Å and 2 Ge at 2.60 Å", "replaces_atom": 85, "counts_as_the_interface": true, "energy_eV": {"r2SCAN": 0.02}, "band_offset_shift_eV": {"r2SCAN": null}}, {"relaxed_in": "r2SCAN", "place": "the interior of Si₀.₅Ge₀.₅", "sort": "in place of Ge", "height_over_the_boundary_A": 13.3, "neighbours": "2 Si at 2.55 Å and 2 Ge at 2.60 Å", "replaces_atom": 117, "counts_as_the_interface": false, "energy_eV": {"r2SCAN": 0.06, "HSE06": 0.05}}, {"relaxed_in": "r2SCAN", "place": "the interior of Si₀.₅Ge₀.₅", "sort": "in place of Si", "height_over_the_boundary_A": 13.3, "neighbours": "2 Si at 2.56 Å and 2 Ge at 2.60 Å", "replaces_atom": 119, "counts_as_the_interface": false, "energy_eV": {"r2SCAN": 0.07}}], "change_in_an_electrons_potential_energy": {"about": "In r²SCAN, with the dopant on that lowest site: the median over the other atoms in slices of 4 Å, against the deep atoms of Si.", "height_over_the_boundary_A": [-26, -22, -18, -14, -10, -6, -2, 2, 6, 11, 14, 18, 22, 26], "eV": [0.06, 0.06, 0.06, 0.03, -0.03, -0.24, -0.3, -0.15, -0.06, -0.02, 0.0, 0.02, 0.03, 0.05]}, "why_null": ["For r²SCAN's shift, HSE06's shift, the lower density's shift and a shift in sites: the doped cell has a partly filled band or bent bands, so that the shift depends on where it's read."], "structures": {"about": "Cartesian positions in Å, both relaxed in r²SCAN. The doped one has the lowest site at the interface, and began from PET-MAD's relaxed structure. Atoms count from 1.", "cell": [[7.6995, 0.0, 0.0], [0.0, 7.6995, 0.0], [0.0, 0.0, 55.3415]], "boundary_z": 27.25, "clean": ["Si 0.008 -0.029 0.707", "Si 3.858 3.821 0.707", "Si 3.843 0.025 0.694", "Si -0.007 3.874 0.694", "Si 1.928 0.006 2.065", "Si 5.778 3.856 2.066", "Si 5.772 -0.008 2.053", "Si 1.922 3.841 2.052", "Si 1.918 1.927 3.427", "Si 5.767 5.777 3.427", "Si 1.932 5.771 3.414", "Si 5.782 1.921 3.414", "Si 3.852 1.925 4.776", "Si 0.003 5.775 4.775", "Si 3.846 5.772 4.788", "Si -0.003 1.922 4.788", "Si 0.001 -0.004 6.144", "Si 3.850 3.846 6.144", "Si 3.849 0.001 6.142", "Si -0.001 3.851 6.142", "Si 1.925 0.000 7.505", "Si 5.775 3.850 7.505", "Si 5.774 -0.003 7.503", "Si 1.924 3.847 7.503", "Si 1.923 1.924 8.866", "Si 5.773 5.774 8.866", "Si 1.926 5.773 8.864", "Si 5.775 1.923 8.864", "Si 3.850 1.924 10.226", "Si 0.000 5.773 10.226", "Si 3.849 5.773 10.227", "Si -0.001 1.924 10.227", "Si -0.001 -0.002 11.588", "Si 3.850 3.848 11.588", "Si 3.849 -0.001 11.588", "Si 0.000 3.849 11.588", "Si 1.924 -0.001 12.949", "Si 5.774 3.849 12.949", "Si 5.774 -0.001 12.949", "Si 1.925 3.848 12.949", "Si 1.925 1.923 14.311", "Si 5.774 5.773 14.311", "Si 1.924 5.774 14.310", "Si 5.774 1.924 14.310", "Si 3.849 1.923 15.672", "Si 0.000 5.773 15.672", "Si 3.849 5.774 15.672", "Si 0.000 1.924 15.672", "Si -0.001 -0.001 17.032", "Si 3.849 3.849 17.032", "Si 3.850 -0.002 17.034", "Si 0.000 3.848 17.034", "Si 1.923 -0.001 18.394", "Si 5.773 3.849 18.393", "Si 5.775 0.000 18.395", "Si 1.925 3.849 18.395", "Si 1.925 1.923 19.755", "Si 5.775 5.773 19.755", "Si 1.924 5.775 19.757", "Si 5.774 1.925 19.757", "Si 3.849 1.922 21.118", "Si -0.001 5.772 21.118", "Si 3.851 5.778 21.116", "Si 0.001 1.928 21.116", "Si -0.003 0.002 22.472", "Si 3.847 3.852 22.472", "Si 3.852 -0.001 22.485", "Si 0.003 3.849 22.485", "Si 1.917 -0.001 23.833", "Si 5.768 3.848 23.833", "Si 5.782 0.004 23.846", "Si 1.932 3.854 23.846", "Si 1.929 1.919 25.195", "Si 5.779 5.769 25.195", "Si 1.922 5.784 25.208", "Si 5.772 1.934 25.208", "Si 3.844 1.901 26.567", "Si -0.007 5.751 26.567", "Si 3.858 5.804 26.553", "Si 0.008 1.955 26.553", "Ge -0.032 0.011 27.934", "Ge 3.818 3.860 27.934", "Si 3.875 -0.005 27.949", "Si 0.025 3.845 27.950", "Ge 1.940 -0.030 29.343", "Ge 5.789 3.819 29.343", "Si 5.756 0.026 29.358", "Si 1.906 3.877 29.358", "Ge 1.954 1.942 30.748", "Ge 5.804 5.792 30.748", "Si 1.897 5.758 30.763", "Si 5.746 1.907 30.763", "Si 3.866 1.905 32.169", "Si 0.016 5.754 32.169", "Ge 3.832 5.799 32.154", "Ge -0.018 1.949 32.154", "Ge -0.024 -0.017 33.567", "Ge 3.826 3.833 33.566", "Si 3.870 0.018 33.569", "Si 0.020 3.867 33.569", "Ge 1.945 -0.023 34.973", "Ge 5.794 3.827 34.972", "Si 5.754 0.022 34.976", "Si 1.905 3.871 34.975", "Ge 1.948 1.946 36.379", "Ge 5.797 5.796 36.379", "Si 1.903 5.756 36.381", "Si 5.753 1.907 36.381", "Si 3.869 1.906 37.788", "Si 0.018 5.756 37.787", "Ge 3.828 5.797 37.785", "Ge -0.021 1.948 37.785", "Ge -0.023 -0.020 39.192", "Ge 3.827 3.830 39.192", "Si 3.869 0.020 39.192", "Si 0.019 3.870 39.192", "Ge 1.945 -0.021 40.598", "Ge 5.796 3.829 40.598", "Si 5.754 0.021 40.598", "Si 1.904 3.871 40.598", "Ge 1.945 1.948 42.004", "Ge 5.796 5.797 42.004", "Si 1.904 5.756 42.004", "Si 5.754 1.906 42.004", "Si 3.869 1.907 43.410", "Si 0.019 5.756 43.410", "Ge 3.827 5.797 43.410", "Ge -0.023 1.947 43.411", "Ge -0.022 -0.021 44.818", "Ge 3.828 3.829 44.817", "Si 3.868 0.021 44.815", "Si 0.018 3.871 44.815", "Ge 1.948 -0.020 46.224", "Ge 5.796 3.830 46.224", "Si 5.752 0.021 46.221", "Si 1.903 3.870 46.221", "Ge 1.945 1.949 47.629", "Ge 5.793 5.799 47.630", "Si 1.904 5.755 47.627", "Si 5.754 1.905 47.627", "Si 3.870 1.909 49.033", "Si 0.019 5.759 49.032", "Ge 3.825 5.792 49.036", "Ge -0.024 1.943 49.036", "Ge -0.018 -0.023 50.448", "Ge 3.832 3.826 50.448", "Si 3.865 0.022 50.433", "Si 0.016 3.872 50.433", "Ge 1.954 -0.016 51.854", "Ge 5.804 3.833 51.854", "Si 5.746 0.018 51.839", "Si 1.897 3.869 51.839", "Ge 1.939 1.957 53.259", "Ge 5.790 5.806 53.259", "Si 1.906 5.749 53.245", "Si 5.756 1.899 53.244", "Si 3.875 1.930 54.652", "Si 0.025 5.780 54.653", "Ge 3.818 5.765 54.668", "Ge -0.032 1.915 54.668"], "doped": ["Si 0.009 -0.013 0.702", "Si 3.859 3.837 0.703", "Si 3.844 0.041 0.689", "Si -0.006 3.891 0.689", "Si 1.930 0.023 2.057", "Si 5.779 3.872 2.057", "Si 5.773 0.007 2.043", "Si 1.923 3.857 2.044", "Si 1.919 1.943 3.415", "Si 5.769 5.793 3.415", "Si 1.934 5.787 3.402", "Si 5.783 1.937 3.401", "Si 3.855 1.941 4.759", "Si 0.004 5.791 4.759", "Si 3.848 5.789 4.772", "Si -0.002 1.939 4.772", "Si 0.003 0.012 6.124", "Si 3.853 3.862 6.123", "Si 3.851 0.018 6.122", "Si 0.000 3.868 6.121", "Si 1.927 0.016 7.481", "Si 5.777 3.866 7.481", "Si 5.776 0.014 7.480", "Si 1.926 3.864 7.478", "Si 1.926 1.941 8.837", "Si 5.775 5.790 8.839", "Si 1.928 5.788 8.836", "Si 5.777 1.940 8.837", "Si 3.851 1.941 10.194", "Si 0.003 5.789 10.194", "Si 3.850 5.789 10.196", "Si 0.002 1.941 10.196", "Si 0.004 0.015 11.551", "Si 3.851 3.865 11.554", "Si 3.849 0.016 11.551", "Si 0.002 3.865 11.554", "Si 1.926 0.016 12.912", "Si 5.776 3.866 12.911", "Si 5.777 0.016 12.903", "Si 1.926 3.865 12.914", "Si 1.926 1.939 14.272", "Si 5.776 5.795 14.263", "Si 1.927 5.791 14.272", "Si 5.776 1.937 14.264", "Si 3.855 1.937 15.625", "Si -0.003 5.794 15.626", "Si 3.856 5.795 15.625", "Si -0.002 1.937 15.626", "Si 0.000 0.016 16.990", "Si 3.862 3.866 16.972", "Si 3.853 0.016 16.991", "Si -0.008 3.866 16.975", "Si 1.925 0.016 18.348", "Si 5.776 3.865 18.349", "Si 5.777 0.016 18.355", "Si 1.929 3.867 18.306", "Si 1.928 1.962 19.682", "Si 5.776 5.788 19.715", "Si 1.926 5.771 19.685", "Si 5.776 1.943 19.718", "Si 3.836 1.971 21.059", "Si 0.014 5.753 21.058", "Si 3.838 5.759 21.057", "Si 0.018 1.977 21.056", "Si 0.151 0.016 22.331", "Si 3.835 3.866 22.461", "Si 3.703 0.014 22.345", "Si 0.012 3.863 22.473", "Si 1.919 0.013 23.857", "Si 5.766 3.863 23.812", "Sb 5.783 0.022 23.851", "Si 1.930 3.869 23.848", "Si 1.928 1.945 25.210", "Si 5.776 5.631 25.338", "Si 1.922 5.786 25.223", "Si 5.770 2.104 25.354", "Si 3.809 1.930 26.629", "Si 0.028 5.750 26.630", "Si 3.824 5.804 26.616", "Si 0.042 1.984 26.617", "Ge -0.034 0.025 27.977", "Ge 3.794 3.874 28.015", "Si 3.872 0.011 27.993", "Si 0.047 3.860 28.026", "Ge 1.938 -0.015 29.394", "Ge 5.791 3.835 29.394", "Si 5.752 0.042 29.402", "Si 1.901 3.892 29.454", "Ge 1.951 1.947 30.815", "Ge 5.801 5.810 30.797", "Si 1.895 5.783 30.829", "Si 5.745 1.920 30.810", "Si 3.869 1.916 32.221", "Si 0.010 5.774 32.222", "Ge 3.833 5.819 32.208", "Ge -0.026 1.959 32.208", "Ge -0.031 -0.003 33.622", "Ge 3.825 3.847 33.612", "Si 3.872 0.034 33.623", "Si 0.015 3.882 33.614", "Ge 1.943 -0.007 35.019", "Ge 5.792 3.843 35.019", "Si 5.751 0.036 35.029", "Si 1.902 3.886 35.017", "Ge 1.944 1.963 36.421", "Ge 5.793 5.809 36.425", "Si 1.901 5.770 36.422", "Si 5.751 1.923 36.426", "Si 3.865 1.922 37.827", "Si 0.017 5.770 37.826", "Ge 3.824 5.811 37.825", "Ge -0.023 1.963 37.825", "Ge -0.024 -0.005 39.228", "Ge 3.824 3.845 39.230", "Si 3.866 0.036 39.228", "Si 0.018 3.886 39.230", "Ge 1.944 -0.005 40.632", "Ge 5.793 3.845 40.631", "Si 5.752 0.036 40.630", "Si 1.902 3.886 40.633", "Ge 1.943 1.963 42.035", "Ge 5.793 5.813 42.034", "Si 1.902 5.771 42.035", "Si 5.752 1.921 42.033", "Si 3.867 1.922 43.437", "Si 0.017 5.772 43.437", "Ge 3.825 5.812 43.437", "Ge -0.025 1.962 43.437", "Ge -0.023 -0.006 44.841", "Ge 3.827 3.844 44.841", "Si 3.867 0.036 44.838", "Si 0.017 3.886 44.838", "Ge 1.946 -0.004 46.244", "Ge 5.795 3.846 46.243", "Si 5.751 0.035 46.241", "Si 1.902 3.885 46.240", "Ge 1.943 1.965 47.646", "Ge 5.793 5.814 47.646", "Si 1.904 5.770 47.643", "Si 5.753 1.920 47.643", "Si 3.869 1.925 49.046", "Si 0.019 5.774 49.046", "Ge 3.824 5.808 49.049", "Ge -0.025 1.958 49.049", "Ge -0.019 -0.008 50.458", "Ge 3.832 3.842 50.458", "Si 3.865 0.037 50.442", "Si 0.015 3.887 50.442", "Ge 1.954 0.000 51.860", "Ge 5.804 3.849 51.860", "Si 5.746 0.034 51.845", "Si 1.896 3.883 51.845", "Ge 1.940 1.972 53.262", "Ge 5.790 5.822 53.262", "Si 1.907 5.764 53.246", "Si 5.757 1.914 53.247", "Si 3.876 1.947 54.651", "Si 0.026 5.796 54.651", "Ge 3.818 5.781 54.667", "Ge -0.031 1.931 54.667"]}, "run_times": ["r²SCAN relaxation in our DFT code, 28 runs (160 to 320 atoms): 76 to 349 s each on 16 vCPUs (AMD EPYC).", "search of the dopant's sites with the learned potential PET-MAD (160 atoms): 487 s on 16 vCPUs (AMD EPYC).", "r²SCAN single point in our DFT code, 29 runs (2 to 160 atoms): 4 to 426 s each on 16 vCPUs (AMD EPYC).", "HSE06 single point in our DFT code, 5 runs (160 atoms): 185 to 209 s each on 32 vCPUs (AMD EPYC).", "HSE06 single point in our DFT code, 7 runs (2 to 160 atoms): 7 to 208 s each on 16 vCPUs (AMD EPYC).", "r²SCAN single point in our DFT code, 4 runs (320 atoms): 284 to 606 s each on 32 vCPUs (AMD EPYC).", "r²SCAN band edges of a bulk crystal in our DFT code, 4 runs (2 to 8 atoms): 4 to 14 s each on 16 vCPUs (AMD EPYC).", "HSE06 band edges of a bulk crystal in our DFT code, 2 runs (2 to 8 atoms): 6 to 22 s each on 16 vCPUs (AMD EPYC)."]}